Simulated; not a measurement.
{"formula": "La2Co5Ni5", "space_group": "Pmmm", "property": "relaxed structure and formation energy", "method": {"name": "r²SCAN", "program": "dft", "known_error": "On magnetic metals in our tests, it missed measured formation enthalpies by 0.08 eV per atom and volumes by 2% on average. Its competing phases and elements may have used any of our builds. Put on one zero, their energies agreed within 0.13 meV per atom in nine of ten, but about one magnetic run in fifty ended in another state."}, "notes": ["A learned potential took the relaxation's first steps, and DFT finished it. No distortion of lower symmetry was looked for, except any that an order of spins or orbitals brings, so the crystal may be unstable against one.", "The hull is built from a list of measured and predicted phases of these elements, in the same method. Most of those were relaxed by a learned potential and then loosely by DFT, which in a few left the potential's cell as it was.", "In our tests the cohesive energies of 22 transition metals missed by 0.4 eV per atom on average, and a compound carries its elements' errors in proportion.", "The states at the Fermi level are averaged over about 0.1 eV.", "A label such as La1 counts that element's sites, in the structure's order.", "The formation energy is relative to double hcp La, ferromagnetic fcc Co (lower in r²SCAN than its usual form) and ferromagnetic fcc Ni.", "Our list of phases has no other structure of this formula, so none was compared.", "r²SCAN puts the magnetic metals Cr, Fe and Co too low in energy beside many of their compounds, so one that has been made can seem unstable, most of all where that element is among its competing phases. In our tests, the formation energies of CoSb, Co₂P, Zr₂Co, HfCo₂, FeGe, FeSi and Cr₃Si lay about 0.1 to 0.2 eV per atom above measured ones, but those of Pt's alloys with Cr or Fe (CrPt₃, FePt, FePt₃ and Fe₃Pt) lay about as far below.", "r²SCAN can give a metal moments that are too large, or that the real one lacks, and can choose the wrong order."], "structure": {"cell": {"a": 3.901, "b": 5.076, "c": 8.72}, "sites": [["La", "1a", 0, 0, 0], ["La", "1g", 0, 0.5, 0.5], ["Co", "1d", 0.5, 0, 0.5], ["Co", "2q", 0, 0, 0.3436], ["Co", "2r", 0, 0.5, 0.1682], ["Ni", "1f", 0.5, 0.5, 0], ["Ni", "4v", 0.5, 0.2474, 0.2465]], "relaxed_in": "r²SCAN", "before_relaxation": {"source": "a calculated one from the Alexandria database", "space_group": "Pmmm", "cell": {"a": 3.989, "b": 5.033, "c": 8.614}, "sites": [["La", "1a", 0, 0, 0], ["La", "1g", 0, 0.5, 0.5], ["Co", "1d", 0.5, 0, 0.5], ["Co", "2q", 0, 0, 0.3425], ["Co", "2r", 0, 0.5, 0.1654], ["Ni", "1f", 0.5, 0.5, 0], ["Ni", "4v", 0.5, 0.25, 0.2497]]}}, "values": {"formation_energy_eV_per_atom": -0.062, "energy_above_hull_meV_per_atom": 97, "cohesive_energy_eV_per_atom": 4.63, "band_gap_eV": 0.0, "states_at_fermi_level_per_eV_per_atom": 0.74, "unenhanced_sommerfeld_coefficient_mJ_per_K2_per_mol_of_atoms": 1.74, "density_g_per_cm3": 8.33, "volume_Å3_per_atom": 14.39, "magnetic_order": "ferromagnetic", "kind_of_order_is_decided_in_this_method": true, "net_moment_μB_per_formula_unit": 9.88, "dimensions_of_bonding": 3, "is_polar": false, "nearest_neighbours_Å": {"Co–Co": 2.38, "Co–Ni": 2.43, "La–Co": 2.88}, "neighbours": {"La1": "6 Co (4 at 2.93 and 2 at 3.00 Å), 12 Ni (8 at 3.16 and 4 at 3.20 Å) and 2 La at 3.90 Å", "La2": "10 Co (4 at 2.88, 2 at 2.89 and 4 at 3.20 Å), 8 Ni at 3.21 Å and 2 La at 3.90 Å", "Co1": "4 Co at 2.38 Å, 4 Ni at 2.54 Å and 4 La at 3.20 Å [icosahedron]", "Co2": "5 Co (2 at 2.38, 1 at 2.73 and 2 at 2.96 Å), 4 Ni at 2.47 Å and 3 La (2 at 2.88 and 1 at 3.00 Å)", "Co3": "6 Ni (4 at 2.43 and 2 at 2.44 Å), 3 La (1 at 2.89 and 2 at 2.93 Å) and 3 Co (1 at 2.93 and 2 at 2.96 Å)", "Ni1": "4 Co at 2.44 Å, 4 Ni at 2.50 Å and 4 La at 3.20 Å [icosahedron]", "Ni2": "5 Co (2 at 2.43, 2 at 2.47 and 1 at 2.54 Å), 3 Ni (1 at 2.50, 1 at 2.51 and 1 at 2.56 Å) and 4 La (2 at 3.16 and 2 at 3.21 Å) [icosahedron]"}, "lowest_mixture_of_other_formulas": [{"formula": "La7Ni16", "space_group": "I-42m", "share_of_atoms": 0.451, "formation_energy_eV_per_atom": -0.278, "structure_is_from": "the Materials Project"}, {"formula": "Co", "share_of_atoms": 0.417}, {"formula": "La2Ni7", "space_group": "P6_3/mmc", "share_of_atoms": 0.132, "formation_energy_eV_per_atom": -0.257, "structure_is_from": "the Materials Project"}], "energy_above_that_mixture_meV_per_atom": 97}, "run_times": {"relaxation_and_ground_state": ["The learned potential PET-OMat, first guess at the structure, which DFT may not use (12 atoms): 8 s on 4 vCPUs (AMD EPYC).", "r²SCAN single point, 9 runs: from 23 s (24 atoms, 30 k-points, spin-polarised) to 1.8 min (12 atoms, 240 k-points, spin-polarised, light settings) on 4 vCPUs, summing to 8.2 min.", "r²SCAN single point, 37 runs (spin-polarised): from 10 s (12 atoms, 288 k-points, light settings) to 7.4 min (24 atoms, 144 k-points, light settings) on 16 vCPUs, summing to 72 min.", "r²SCAN relaxation, 5 runs (spin-polarised): from 26 s (12 atoms, 210 k-points, 3 steps) to 2.9 min (24 atoms, 120 k-points, 7 steps) on 16 vCPUs, summing to 7.2 min.", "r²SCAN single point with band energies (12 atoms, 504 k-points, bands at 219 k-points, spin-polarised): 64 s on 16 vCPUs (Intel Xeon).", "Together these used 22 vCPU-hours."]}}